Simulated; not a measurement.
{"formula": "ScMgZn17", "space_group": "R3m", "property": "electric field gradients and quadrupole couplings", "method": {"name": "r²SCAN", "program": "dft", "known_error": "In our tests on 74 crystals, 83 quadrupole couplings of various elements lay typically 10% from the measured ones, and within 25% four times in five, though small ones can be far off."}, "notes": ["The gradients are for atoms at rest. Vzz is the tensor's principal value of largest size. A coupling is the size of eQVzz/h, for the isotope's tabulated quadrupole moment Q (Stone, IAEA, INDC(NDS)-0833, 2021). A site's number counts its element's sites in the structure's order."], "caution": "Some of these results are doubtful; see the notes after them.", "structure": {"cell": {"a": 8.748, "c": 12.951}, "sites": [["Sc", "3a", 0, 0, -0.0004], ["Mg", "3a", 0, 0, 0.3023], ["Zn", "3a", 0, 0, 0.5632], ["Zn", "3a", 0, 0, 0.7662], ["Zn", "9b", 0.1612, 0.8388, 0.1508], ["Zn", "9b", 0.1684, 0.8316, 0.5012], ["Zn", "9b", 0.1691, 0.8309, 0.8443], ["Zn", "18c", 0.0298, 0.3608, 0.3322]], "relaxed_in": "r²SCAN", "starting_structure": "a calculated one from the Alexandria database"}, "values": {"sites": {"Sc": {"Vzz_1e21_V_per_m2": 0.58, "asymmetry": 0.0, "Vzz_axis": "along c (towards a neighbouring Zn)", "isotope": "45Sc", "quadrupole_coupling_size_MHz": 3.06, "highest_NQR_line_MHz": 0.657}, "Mg": {"Vzz_1e21_V_per_m2": 0.76, "asymmetry": 0.0, "isotope": "25Mg", "quadrupole_coupling_size_MHz": 3.63, "highest_NQR_line_MHz": 1.09}, "Zn1": {"Vzz_1e21_V_per_m2": -0.54, "asymmetry": 0.0, "isotope": "67Zn", "quadrupole_coupling_size_MHz": 1.58, "highest_NQR_line_MHz": 0.475}, "Zn2": {"Vzz_1e21_V_per_m2": -2.58, "asymmetry": 0.0, "isotope": "67Zn", "quadrupole_coupling_size_MHz": 7.62, "highest_NQR_line_MHz": 2.29}, "Zn3": {"Vzz_1e21_V_per_m2": 2.63, "asymmetry": 0.66, "isotope": "67Zn", "quadrupole_coupling_size_MHz": 7.75, "highest_NQR_line_MHz": 2.17}, "Zn4": {"Vzz_1e21_V_per_m2": 0.73, "asymmetry": 0.69, "isotope": "67Zn", "quadrupole_coupling_size_MHz": 2.16, "highest_NQR_line_MHz": 0.601}, "Zn5": {"Vzz_1e21_V_per_m2": 2.16, "asymmetry": 0.26, "isotope": "67Zn", "quadrupole_coupling_size_MHz": 6.37, "highest_NQR_line_MHz": 1.88}, "Zn6": {"Vzz_1e21_V_per_m2": 3.14, "asymmetry": 0.63, "isotope": "67Zn", "quadrupole_coupling_size_MHz": 9.26, "highest_NQR_line_MHz": 2.61}}}, "ground_state": {"method": "r²SCAN", "program": "dft", "energy_above_hull_meV_per_atom": 22, "magnetic_order": "none"}, "notes_on_the_results": {"notes": ["At Sc, a coarser mesh of k-points changes the gradient by 7%.", "At Mg, Zn1, Zn2, Zn3, Zn4, Zn5 and Zn6, a coarser mesh of k-points may change the gradient by up to a quarter, or by 0.04 × 10²¹ V/m² where it is small."]}, "run_times": {"this_property": ["r²SCAN single point with electric field gradients, 2 runs (19 atoms): 22 s (704 k-points) and 26 s (400 k-points) on 16 vCPUs (AMD EPYC)."]}}